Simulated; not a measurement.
{"formula": "ScCoNiGa", "space_group": "F-43m", "property": "Bader charges", "method": {"name": "r²SCAN, with Bader's analysis of the density", "program": "our DFT code", "known_error": "In our tests on over 100 crystals, our DFT code's and VASP's mean charges of an element differed by 0.01 e in the median, and by about 0.3 e at most, in perchlorates, where our DFT code's match a calculation with all the electrons."}, "notes": ["A Bader charge is not an oxidation state: in a salt it's usually smaller, and in an alloy it also counts how the atoms share the space.", "Our own script averages the atoms' charges, and gives any maximum of the density on a bond between two like atoms of a non-metal or metalloid to those atoms.", "Electrons between the atoms, as in an electride, count as an atom's unless the density has a maximum there.", "The remaining notes are on the crystal's structure and ground state.", "r²SCAN puts the magnetic metals Cr, Fe and Co too low in energy beside many of their compounds, so one that has been made can seem unstable, most of all where that element is among its competing phases.", "r²SCAN can give a metal moments that are too large, or that the real one lacks, and can choose the wrong order."], "caution": "The crystal's structure or ground state is in some doubt; see the notes after the results.", "structure": {"cell": {"a": 6}, "sites": [["Sc", "4a", 0, 0, 0], ["Co", "4c", 0.25, 0.25, 0.25], ["Ni", "4d", 0.75, 0.75, 0.75], ["Ga", "4b", 0.5, 0.5, 0.5]], "relaxed_in": "r²SCAN", "starting_structure": "a calculated one from the Open Quantum Materials Database"}, "values": {"mean_charges_e": {"Sc": 1.48, "Co": -0.52, "Ni": -0.78, "Ga": -0.17}, "mean_basin_volumes_Å3": {"Sc": 9.7, "Co": 14.5, "Ni": 15.0, "Ga": 14.8}}, "ground_state": {"method": "r²SCAN", "program": "our DFT code", "energy_above_hull_meV_per_atom": 22, "magnetic_order": "antiferromagnetic"}, "notes_on_the_results": {"notes": ["The remaining notes are on the crystal's structure and ground state.", "In its magnetic order, a distortion strains the crystal by up to 0.3%, which is averaged out in the structure that is given."]}, "run_times": {"this_property": ["Our DFT code, r²SCAN single point with Bader charges (8 atoms, 2,048 k-points, spin-polarised): 75 s on 16 vCPUs (AMD EPYC)."]}}